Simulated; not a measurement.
{"series": "Responses to fields and strains: HfO2 with n Y on cation sites, n Sc on cation sites and n anion vacancies, in a cell of 32 formula units, stress-free", "what_changes": "the number n", "about": "These values are gathered from the members' own records, and the series may have further members that aren't given here. A pair of members is compared in the methods that have both. The methods disagree on it if two put it in opposite orders, each by more than any stated margin, and it's otherwise too close to tell if one is within that margin. Signs are counted likewise. A percentage is null where the mean size is within the margin. Agreement between methods doesn't show that they're right.", "quantities": [{"quantity": "the polar phase's mean static permittivity", "methods_and_checks": ["DFT, for one domain at 0 K, from structures that the learned potential PET-MAD proposed. Each functional has its own relaxations. Against measurements, the static permittivity of stress-free cells in r²SCAN+rVV10 had errors of −31 to +145% (8 values) in HfO2 and its alloys and −11 to +27% (6 values) in ZrO2 and its alloys."], "members": [{"member": "n = 0 (Hf32O64)", "r²SCAN+rVV10": 20.9, "r²SCAN": 21.6, "PBEsol": 22.3, "LDA": 21.1, "HSE06": 20.8}, {"member": "n = 1 (Hf30YScO63)", "r²SCAN+rVV10": 20.8, "r²SCAN": 21.4, "PBEsol": 22.1, "LDA": 20.9, "HSE06": 20.6}, {"member": "n = 2 (Hf28Y2Sc2O62)", "r²SCAN+rVV10": 21.0, "r²SCAN": 21.6, "PBEsol": 22.4, "LDA": 21.3, "HSE06": 20.9}], "agreement": {"margin": 0.2, "all methods": {"on_each_member's_sign": {"agree": 3, "disagree": 0}, "on_each_pair's_order": {"agree": 0, "disagree": 0, "too_close_to_tell": 3}}, "r²SCAN against r²SCAN+rVV10": {"on_each_member's_sign": {"agree": 3, "disagree": 0}, "on_each_pair's_order": {"agree": 0, "disagree": 0, "too_close_to_tell": 3}, "mean_difference": 0.633, "mean_absolute_difference_as_percent_of_the_mean_size": 3.0, "mean_absolute_difference_in_changes_between_members_as_percent_of_their_mean_size": null}, "PBEsol against r²SCAN+rVV10": {"on_each_member's_sign": {"agree": 3, "disagree": 0}, "on_each_pair's_order": {"agree": 0, "disagree": 0, "too_close_to_tell": 3}, "mean_difference": 1.37, "mean_absolute_difference_as_percent_of_the_mean_size": 6.5, "mean_absolute_difference_in_changes_between_members_as_percent_of_their_mean_size": null}, "LDA against r²SCAN+rVV10": {"on_each_member's_sign": {"agree": 3, "disagree": 0}, "on_each_pair's_order": {"agree": 0, "disagree": 0, "too_close_to_tell": 3}, "mean_difference": 0.2, "mean_absolute_difference_as_percent_of_the_mean_size": 1.0, "mean_absolute_difference_in_changes_between_members_as_percent_of_their_mean_size": null}, "HSE06 against r²SCAN+rVV10": {"on_each_member's_sign": {"agree": 3, "disagree": 0}, "on_each_pair's_order": {"agree": 0, "disagree": 0, "too_close_to_tell": 3}, "mean_difference": -0.133, "mean_absolute_difference_as_percent_of_the_mean_size": 0.6, "mean_absolute_difference_in_changes_between_members_as_percent_of_their_mean_size": null}}}, {"quantity": "the polar phase's e33, in C/m²", "methods_and_checks": ["DFT, for one domain at 0 K, from structures that the learned potential PET-MAD proposed. Each functional has its own relaxations. Signs are for an axis along the polarisation, as counted from the fluorite structure. This quantity wasn't checked against measurements in HfO2 or ZrO2."], "members": [{"member": "n = 0 (Hf32O64)", "r²SCAN+rVV10": -1.4, "r²SCAN": -1.27, "PBEsol": -1.34, "LDA": -1.47, "HSE06": -1.3}, {"member": "n = 1 (Hf30YScO63)", "r²SCAN+rVV10": -1.27, "r²SCAN": -1.15, "PBEsol": -1.21, "LDA": -1.35, "HSE06": -1.16}, {"member": "n = 2 (Hf28Y2Sc2O62)", "r²SCAN": -0.95, "PBEsol": -1.0, "LDA": -1.13, "HSE06": -0.93}]}, {"quantity": "the polar phase's d33 with its plane clamped, in pm/V", "methods_and_checks": ["DFT, for one domain at 0 K, from structures that the learned potential PET-MAD proposed. Each functional has its own relaxations. Signs are for an axis along the polarisation, as counted from the fluorite structure. This quantity wasn't checked against measurements in HfO2 or ZrO2."], "members": [{"member": "n = 0 (Hf32O64)", "r²SCAN+rVV10": -3.42, "r²SCAN": -3.1, "PBEsol": -3.42, "LDA": -3.64, "HSE06": -3.11}, {"member": "n = 1 (Hf30YScO63)", "r²SCAN+rVV10": -3.19, "r²SCAN": -2.87, "PBEsol": -3.18, "LDA": -3.4, "HSE06": -2.85}, {"member": "n = 2 (Hf28Y2Sc2O62)", "r²SCAN": -2.43, "PBEsol": -2.66, "LDA": -2.86, "HSE06": -2.33}]}, {"quantity": "the tetragonal phase's mean static permittivity", "methods_and_checks": ["DFT, for one domain at 0 K, from structures that the learned potential PET-MAD proposed. Each functional has its own relaxations. Against measurements, the static permittivity of stress-free cells in r²SCAN+rVV10 had errors of −31 to +145% (8 values) in HfO2 and its alloys and −11 to +27% (6 values) in ZrO2 and its alloys."], "members": [{"member": "n = 0 (Hf32O64)", "r²SCAN+rVV10": 79.6, "r²SCAN": 122.1, "PBEsol": 85.4, "LDA": 56.2, "HSE06": 81.3}, {"member": "n = 1 (Hf30YScO63)", "note": "In every method the tetragonal cell has distorted with the cell's own period, and only 42 to 61% of the Hf and Zr that could have eight bonds keep them. That can halve its permittivity.", "r²SCAN+rVV10": 36.4, "r²SCAN": 37.1, "PBEsol": 36.2, "LDA": 35.0, "HSE06": 33.4}, {"member": "n = 2 (Hf28Y2Sc2O62)", "note": "In every method the tetragonal cell has distorted with the cell's own period, and only 43% of the Hf and Zr that could have eight bonds keep them. That can halve its permittivity.", "r²SCAN+rVV10": 25.9, "r²SCAN": 26.7, "PBEsol": 27.5, "LDA": 25.6, "HSE06": 25.5}], "agreement": {"margin": 0.6, "all methods": {"on_each_member's_sign": {"agree": 3, "disagree": 0}, "on_each_pair's_order": {"agree": 3, "disagree": 0}}, "r²SCAN against r²SCAN+rVV10": {"on_each_member's_sign": {"agree": 3, "disagree": 0}, "on_each_pair's_order": {"agree": 3, "disagree": 0}, "mean_difference": 14.7, "mean_absolute_difference_as_percent_of_the_mean_size": 31.0, "mean_absolute_difference_in_changes_between_members_as_percent_of_their_mean_size": 77.8}, "PBEsol against r²SCAN+rVV10": {"on_each_member's_sign": {"agree": 3, "disagree": 0}, "on_each_pair's_order": {"agree": 3, "disagree": 0}, "mean_difference": 2.4, "mean_absolute_difference_as_percent_of_the_mean_size": 5.4, "mean_absolute_difference_in_changes_between_members_as_percent_of_their_mean_size": 11.2}, "LDA against r²SCAN+rVV10": {"on_each_member's_sign": {"agree": 3, "disagree": 0}, "on_each_pair's_order": {"agree": 3, "disagree": 0}, "mean_difference": -8.37, "mean_absolute_difference_as_percent_of_the_mean_size": 17.7, "mean_absolute_difference_in_changes_between_members_as_percent_of_their_mean_size": 43.0}, "HSE06 against r²SCAN+rVV10": {"on_each_member's_sign": {"agree": 3, "disagree": 0}, "on_each_pair's_order": {"agree": 3, "disagree": 0}, "mean_difference": -0.567, "mean_absolute_difference_as_percent_of_the_mean_size": 3.6, "mean_absolute_difference_in_changes_between_members_as_percent_of_their_mean_size": 8.8}}}, {"quantity": "the monoclinic phase's mean static permittivity", "methods_and_checks": ["DFT, for one domain at 0 K, from structures that the learned potential PET-MAD proposed. Each functional has its own relaxations. Against measurements, the static permittivity of stress-free cells in r²SCAN+rVV10 had errors of −31 to +145% (8 values) in HfO2 and its alloys and −11 to +27% (6 values) in ZrO2 and its alloys."], "members": [{"member": "n = 0 (Hf32O64)", "r²SCAN+rVV10": 17.3, "r²SCAN": 17.6, "PBEsol": 18.2, "LDA": 17.5, "HSE06": 17.0}, {"member": "n = 1 (Hf30YScO63)", "r²SCAN+rVV10": 17.1, "r²SCAN": 17.4, "PBEsol": 18.0, "LDA": 17.2, "HSE06": 16.8}, {"member": "n = 2 (Hf28Y2Sc2O62)", "r²SCAN+rVV10": 16.9, "r²SCAN": 17.3, "PBEsol": 17.8, "LDA": 17.0, "HSE06": 16.6}], "agreement": {"margin": 0.2, "all methods": {"on_each_member's_sign": {"agree": 3, "disagree": 0}, "on_each_pair's_order": {"agree": 1, "disagree": 0, "too_close_to_tell": 2}}, "r²SCAN against r²SCAN+rVV10": {"on_each_member's_sign": {"agree": 3, "disagree": 0}, "on_each_pair's_order": {"agree": 1, "disagree": 0, "too_close_to_tell": 2}, "mean_difference": 0.333, "mean_absolute_difference_as_percent_of_the_mean_size": 1.9, "mean_absolute_difference_in_changes_between_members_as_percent_of_their_mean_size": 25.0}, "PBEsol against r²SCAN+rVV10": {"on_each_member's_sign": {"agree": 3, "disagree": 0}, "on_each_pair's_order": {"agree": 1, "disagree": 0, "too_close_to_tell": 2}, "mean_difference": 0.9, "mean_absolute_difference_as_percent_of_the_mean_size": 5.3, "mean_absolute_difference_in_changes_between_members_as_percent_of_their_mean_size": 0.0}, "LDA against r²SCAN+rVV10": {"on_each_member's_sign": {"agree": 3, "disagree": 0}, "on_each_pair's_order": {"agree": 1, "disagree": 0, "too_close_to_tell": 2}, "mean_difference": 0.133, "mean_absolute_difference_as_percent_of_the_mean_size": 0.8, "mean_absolute_difference_in_changes_between_members_as_percent_of_their_mean_size": 25.0}, "HSE06 against r²SCAN+rVV10": {"on_each_member's_sign": {"agree": 3, "disagree": 0}, "on_each_pair's_order": {"agree": 1, "disagree": 0, "too_close_to_tell": 2}, "mean_difference": -0.3, "mean_absolute_difference_as_percent_of_the_mean_size": 1.8, "mean_absolute_difference_in_changes_between_members_as_percent_of_their_mean_size": 0.0}}}]}